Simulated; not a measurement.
{"formula": "Mg2Ni3Ga2", "space_group": "R-3m", "property": "Bader charges", "method": {"name": "r²SCAN, with Bader's analysis of the density", "program": "our DFT code", "known_error": "In our tests on over 100 crystals, our DFT code's and VASP's mean charges of an element differed by 0.01 e in the median, and by about 0.3 e at most, in perchlorates, where our DFT code's match a calculation with all the electrons."}, "notes": ["A Bader charge is not an oxidation state: in a salt it's usually smaller, and in an alloy it also counts how the atoms share the space.", "Our own script averages the atoms' charges, and gives any maximum of the density on a bond between two like atoms of a non-metal or metalloid to those atoms.", "Electrons between the atoms, as in an electride, count as an atom's unless the density has a maximum there."], "values": {"mean_charges_e": {"Mg": 1.57, "Ni": -1.05, "Ga": 0.01}, "mean_basin_volumes_Å3": {"Mg": 5.4, "Ni": 18.0, "Ga": 16.8}}, "structure": {"cell": {"a": 4.206, "c": 19.282}, "sites": [["Mg", "6c", 0, 0, 0.3827], ["Ni", "3a", 0, 0, 0], ["Ni", "6c", 0, 0, 0.2489], ["Ga", "6c", 0, 0, 0.1265]], "relaxed_in": "r²SCAN", "starting_structure": "a calculated one from the Alexandria database"}, "ground_state": {"method": "r²SCAN", "program": "our DFT code", "energy_above_hull_meV_per_atom": 109, "magnetic_order": "none"}, "run_times": {"this_property": ["Our DFT code, r²SCAN single point with Bader charges (7 atoms, 864 k-points): 31 s on 4 vCPUs (Intel Xeon)."]}}